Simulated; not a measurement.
{"formula": "Ca2Rh4CuAs3", "space_group": "P-4m2", "property": "optical response and colour of a metal", "method": {"name": "r²SCAN", "program": "dft", "known_error": "In our tests on 21 metals, its reflectance near 633 nm missed the measured one by 4 percentage points in the median, but by 19 to 28 in copper, TiN and AuAl₂, and in an earlier test by 38 in VN."}, "notes": ["The spectrum is that of independent particles, without local fields or spin–orbit coupling. The free electrons' damping isn't calculated, but taken as 0.1 eV. The transitions between bands are smeared by 0.1 eV, and their lifetimes, which would smooth peaks and dips, are left out.", "A reflectance is a flat surface's at normal incidence, and the colour is that of its mirror reflection in daylight. They and ε are means over polarisations. The film is free-standing and has that mean ε, and the sunlight is AM1.5G. The sphere is far smaller than the wavelength, and a value for a range is a mean over photon energy.", "The lowest plasmon is taken as the first energy at which ε₁ rises through zero with an ε₂ under 2, or under 5 if that zero is sharp. The strongest peak of energy loss can lie far higher. Over 8 eV ε₁ often grazes zero, so the plasmon can be many eV wide, and another zero could have counted. Its energy hasn't been tested against measurement."], "structure": {"cell": {"a": 4.151, "c": 10.086}, "sites": [["Ca", "2g", 0, 0.5, 0.2604], ["Rh", "1a", 0, 0, 0], ["Rh", "1b", 0.5, 0.5, 0], ["Rh", "2g", 0, 0.5, 0.6296], ["Cu", "1c", 0.5, 0.5, 0.5], ["As", "1d", 0, 0, 0.5], ["As", "2g", 0, 0.5, 0.864]], "relaxed_in": "r²SCAN", "starting_structure": "a calculated one from the Alexandria database"}, "values": {"unscreened_plasma_energy_of_free_electrons_eV": 3.49, "least_unscreened_plasma_energy_over_polarisations_eV": 3.29, "polarisation_of_plasmon_and_onset": "none, as they are those of the mean ε", "lowest_plasmon_eV": 14.87, "interband_onset_eV": null, "reflectance_percent": {"450 nm": 53, "550 nm": 50, "633 nm": 53, "650 nm": 54}, "permittivity_at_633_nm": {"ε1": -3.5, "ε2": 15}, "interband_ε2": {"0.5 eV": 47, "0.75 eV": 31, "1 eV": 32, "1.25 eV": 32, "1.5 eV": 26, "2 eV": 14, "3 eV": 9.3, "5 eV": 5.7}, "plasmonic_quality_−ε1/ε2_at_633_nm": 0.24, "colour_CIELAB": {"L*": 76, "a*": 2, "b*": -1, "C*": 2}, "sunlight_absorbed_by_an_opaque_piece_percent": 43, "daylight_through_a_10_nm_film_percent": 31, "width_of_hyperbolic_range_eV": 0.0, "absorption_of_a_small_sphere_in_water_um2_per_um3": {"400 to 700 nm": 20, "700 to 1350 nm": 5.7}, "mean_interband_ε2_from_800_to_2500_nm": 32}, "ground_state": {"method": "r²SCAN", "program": "dft", "energy_above_hull_meV_per_atom": 35, "magnetic_order": "none"}, "notes_on_the_results": {"notes": ["The free electrons' plasma energy is 3.49 eV (3.6 across c and 3.3 along c). The mean ε₁ first rises through zero at 0.85 eV, but with an ε₂ of 31 that is too damped to count as a plasmon. The lowest zero that is sharp, or has little loss, is the plasmon at 14.87 eV.", "The mean ε₂ of the transitions between bands is already over 1 at 0.3 eV, the lowest energy that is looked at, so no onset is given. A clear window, in which it stays under 1 just above the plasmon, is looked for only where the plasmon lies under 5 eV.", "At 633 nm, by axis, ε is 1.3 + 13i across c and −13 + 17i along c. Depending on the polarisation, it reflects 45% across c and 69% along c, a contrast of 24 points.", "The absorption of a small sphere of it in water has no strong, clear peak between 0.5 and 5 eV, but rises to 57 μm² per μm³ by 5 eV. The sphere's plasmon needs ε₁ near −3.5 and a small ε₂.", "From 1.85 eV to 2.60 eV, ε₁ is negative for one polarisation and positive for another, and that is the widest of several such stretches. But to count as hyperbolic it has to be larger in size than ε₂ in both, and no such range is 0.05 eV wide. Within that stretch it comes nearest at 2.20 eV, where ε is 3.5 + 13i across c and −8.2 + 13i along c."]}, "run_times": {"this_property": ["r²SCAN single point with independent-particle optics (10 atoms, 384 k-points, 192-point k-mesh for the optics, 161 bands, k·p interpolation between the k-points): 1.8 min on 4 vCPUs (AMD EPYC)."]}}